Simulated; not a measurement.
{"film": "amorphous Zr₂Al₂O₇", "guest": "Rb", "charge": "+1", "method": "Plane-wave PAW DFT in our DFT code, at Γ, in fixed periodic cells with one added atom of the guest. Many starts were proposed by a learned potential, and r²SCAN found every structure here, with a cutoff of 330 eV, coarse grids and a held total spin. Energies are single points at those structures, with a free spin and the program's search for lower electronic states, in r²SCAN, r²SCAN+rVV10 and PBEsol at 570 eV, and in HSE06 and DD-PBE0 at 510 eV. (The cutoffs are smooth, and the program's warnings quote their upper ends, 10% higher.) Another method may prefer another site, spin or path than r²SCAN's. DD-PBE0 is PBE0 with 1/ε∞ of exact exchange, here 0.26. A full shell with a wide gap was tested for a magnetic state only in r²SCAN. There is no spin–orbit coupling, and no thermal or zero-point term. A cell's highest filled and lowest empty Kohn–Sham levels are given where they lie at the guest, shifted for its images, which can put them outside the gap.", "cells": "The film is modelled by 6 periodic cells, with no surface, which were chosen from 8 for a low energy and a wide gap. First the learned potential PET-MAD-S 1.6 quenched them from the melt at a median rate of about 60 K/ps, with springs to keep hot anions from pairing. r²SCAN, in an earlier build of our DFT code, then aged each by keeping whichever of over 100 local disturbances lowered it, and r²SCAN+rVV10 relaxed it to zero stress. This record uses 2 of them.", "check_against_measurements": "This film and charge haven't been checked. In the method's main check, which it missed, singly charged ions' barriers in SiO₂ and As₂Se₃ were about a quarter too low. Six looser comparisons were from 56% too low to 31% too high, and four disputed or doubtful measurements were missed by factors of 2 to 9.", "known_errors": "Cells' barriers scatter by a median 21% of their mean. A missed chain leaves a barrier too high, and a missed site too low. Searched twice as hard from another seed, 11 barriers under 2.8 eV moved by a mean of 7% (37% at worst). Higher ones are usually too high: 11 moved by a mean of 12% (39% at worst), mostly downwards. The RPA, at r²SCAN's structures, differed from 113 full shells' barriers by a mean of 4%, and VASP's r²SCAN from 14 barriers by 1%. In cells four times as large, 9 barriers at charge +1 moved by a mean of 1.4%, and 3 other saddles weren't found again. Real films have rarer and deeper traps, and other defects, than a few small cells do.", "film_alone": {"atoms_in_a_cell": {"Al": 20, "O": 70, "Zr": 20}, "density_g_per_cm3": 4.74, "r²SCAN_permittivity_at_Γ_as_a_median_of_three_cells": {"static": 15.85, "optical": 3.91}, "gap_at_Γ_eV": {"r²SCAN": 4.27, "r²SCAN+rVV10": 4.26, "PBEsol": 3.74, "HSE06": 5.4, "DD-PBE0": 6.26}}, "definitions": "A cell's barrier is the highest top on the lowest chain of hops found that takes the guest from its lowest site to a site at least 10 Å away, and counts from the lowest site. The search, in r²SCAN, pulled the guest from the low sites in many directions, ran elastic bands between some of them, converged the saddles that mattered, and relaxed to both sides of each. The other methods were run only at the first site and r²SCAN's one or two highest tops, so they can miss their own highest. It's that atom's own barrier, with no field and no other defect. The charge is the whole cell's, and the barrier has no correction for its images. The film's strain energy is that of its atoms as they stand, with the guest taken away, over the untouched film. Its lasting change compares the last site with the first, each emptied and relaxed. Two of the film's atoms count as bonded up to 0.33 Å over their covalent radii's sum, unless both are Si, Ge, B or P and they share two or more N, O or C neighbours. A bond is listed as broken or made only if their distance also changes by over 0.5 Å, and a metal's contacts with metals, Si or Ge aren't listed.", "this_charge's_mean_energy_over_the_stablest_at_mid-gap_eV": {"r²SCAN": 0.0, "HSE06": 0.0}, "mean_barrier_eV": {"r²SCAN+rVV10": 6.15, "PBEsol": 5.47, "HSE06": 5.94, "DD-PBE0": 5.96}, "methods_spread_percent_of_r²SCAN's": 11, "methods_agree_on_the_cells'_order": true, "rates": {"about": "log₁₀ of the rate a second of such a move, from each method's mean barrier, with an assumed prefactor of 10¹³ a second, no field, and the film and the charge unchanged. An error of 0.2 eV is 1.5 powers of ten at 400 °C.", "100 °C": {"r²SCAN": -69.8, "r²SCAN+rVV10": -70.1, "PBEsol": -60.9, "HSE06": -67.2, "DD-PBE0": -67.5, "r²SCAN's_slowest_and_fastest_cells": [-75.8, -63.8]}, "400 °C": {"r²SCAN": -32.9, "r²SCAN+rVV10": -33.0, "PBEsol": -28.0, "HSE06": -31.5, "DD-PBE0": -31.6, "r²SCAN's_slowest_and_fastest_cells": [-36.2, -29.6]}}, "by_cell": {"cell 1": {"search": "3 paths that a learned potential proposed, 163 pulls and 10 bands met 106 sites and 15 converged saddles, in 8,522 force calls, of which the last 4,709 gained little or nothing.", "barrier_eV": {"r²SCAN+rVV10": 5.72, "PBEsol": 5.13, "HSE06": 5.49, "DD-PBE0": 5.52}, "r²SCAN": {"lowest_site": {"film's_bonds_changed": {"broken": {"Al–O": 2, "Zr–O": 13}, "made": {"Al–O": 6, "Zr–O": 11}}, "neighbours_Å": "O 2.56, O 2.59, O 2.61, O 2.71, O 2.74, O 2.80, O 2.82, O 3.02, O 3.10, O 3.12", "guest's_Bader_charge_e": 0.8, "cell's_moment_μB": 0, "film's_strain_energy_eV": 1.6, "atoms_within_3.6_Å_of_the_guest_xyz": "O 0.17 -2.11 -1.44; O 1.46 0.66 2.03; O -1.01 2.40 0.17; O 2.65 -0.40 -0.34; O -2.69 -0.44 0.26; O -1.56 0.72 2.21; O 1.38 -1.95 1.50; Al 2.44 -0.65 1.41; O 1.00 2.01 -2.02; Al -0.61 -1.13 -2.78; O -1.34 0.58 -2.74; O -1.08 -2.69 1.17; Al 2.11 -1.77 -1.66; Zr -1.05 2.42 -1.84; O 1.30 -0.57 -2.98; Zr -2.17 -1.29 2.16; Zr -2.90 1.63 0.79; Al 1.94 2.31 1.68"}, "highest_top": {"distance_from_the_lowest_site_Å": 3.6, "film's_bonds_changed_since_then": {"broken": {"Al–O": 3, "Zr–O": 10}, "made": {"Al–O": 4, "Zr–O": 9}}, "neighbours_Å": "O 2.34, O 2.42, O 2.56, O 2.63, Zr 2.70, Al 2.76, O 2.79, O 2.80, O 2.81, O 2.86", "guest's_Bader_charge_e": 0.78, "cell's_moment_μB": 0, "film's_strain_energy_eV": 5.35, "atoms_within_3.6_Å_of_the_guest_xyz": "O 1.19 -1.57 1.26; O -1.53 -0.36 -1.83; O -1.75 1.16 1.47; O 1.15 -0.91 -2.18; Zr -1.19 2.42 -0.19; Al -0.98 -0.01 2.59; O 0.70 2.63 0.62; O 2.29 1.18 -1.10; O -0.12 -2.81 -0.09; O -0.07 2.06 -1.98; Al 1.23 0.91 -2.54; Zr 2.03 -2.17 -0.51; O -1.35 -1.70 2.32; Al -0.05 -2.84 1.72; O 0.57 -0.02 3.34; O -2.88 1.69 -0.98; Zr -0.63 -1.18 -3.28; O -3.28 -1.33 0.28"}, "hops": [{"top_eV": 2.35, "neighbours_at_the_top_Å": "O 2.54, O 2.55, O 2.55, O 2.67, O 2.73, O 2.91, O 2.95, O 2.96, O 3.21", "next_site_eV": 1.28, "neighbours_there_Å": "O 2.52, O 2.56, O 2.56, O 2.63, O 2.73, O 2.86, O 2.92, O 3.06, O 3.22, O 3.29", "guest_moves_Å": 0.1, "film's_largest_move_Å": 2.1, "lesser_sites_passed": 1}, {"neighbours_at_the_top_Å": "O 2.34, O 2.42, O 2.56, O 2.63, Zr 2.70, Al 2.76, O 2.79, O 2.80, O 2.81, O 2.86", "next_site_eV": 2.17, "neighbours_there_Å": "O 2.58, O 2.67, O 2.81, O 2.82, O 2.83, O 2.85, O 2.86, Al 2.89, O 2.99, O 3.03, Zr 3.06", "guest_moves_Å": 6.8, "film's_largest_move_Å": 1.7, "lesser_sites_passed": 1}, {"top_eV": 2.6, "neighbours_at_the_top_Å": "O 2.61, O 2.63, O 2.70, O 2.78, O 2.81, O 2.84, O 2.92, O 2.92, O 3.19", "next_site_eV": 2.12, "neighbours_there_Å": "O 2.61, O 2.62, O 2.77, O 2.77, O 2.90, O 2.93, O 2.94, O 2.94, O 3.19", "guest_moves_Å": 0.1, "film's_largest_move_Å": 1.3, "lesser_sites_passed": 2}, {"top_eV": 4.2, "neighbours_at_the_top_Å": "O 2.44, O 2.48, O 2.58, O 2.68, O 2.75, O 2.77, O 2.78, Zr 2.81, Zr 2.82, O 2.88, O 2.98", "next_site_eV": 1.61, "neighbours_there_Å": "O 2.49, O 2.54, O 2.66, O 2.68, O 2.69, O 2.75, O 2.77, Al 2.88, O 2.97, Al 2.97, O 3.05, O 3.07", "guest_moves_Å": 3.7, "film's_largest_move_Å": 2.4, "lesser_sites_passed": 3}, {"top_eV": 5.53, "neighbours_at_the_top_Å": "O 2.45, O 2.48, O 2.52, O 2.55, O 2.62, Zr 2.70, Zr 3.03, O 3.15", "next_site_eV": 1.93, "neighbours_there_Å": "O 2.53, O 2.58, O 2.62, Al 2.63, O 2.65, O 2.66, O 2.67, O 2.70, O 2.73, O 2.77, Al 2.79, O 2.87", "guest_moves_Å": 4.4, "film's_largest_move_Å": 1.8}], "film's_bonds_changed_at_the_end": {"broken": {"Al–O": 9, "Zr–O": 12}, "made": {"Al–O": 5, "Zr–O": 15}}, "lasting_change_in_the_film_eV": -0.22}}, "cell 2": {"search": "3 paths that a learned potential proposed, 187 pulls and 11 bands met 121 sites and 27 converged saddles, in 13,241 force calls, of which the last 5,904 gained little or nothing.", "barrier_eV": {"r²SCAN+rVV10": 6.57, "PBEsol": 5.8, "HSE06": 6.38, "DD-PBE0": 6.4}, "r²SCAN": {"lowest_site": {"film's_bonds_changed": {"broken": {"Al–O": 3, "Zr–O": 5}, "made": {"Al–O": 5, "Zr–O": 4}}, "neighbours_Å": "O 2.57, O 2.64, O 2.67, O 2.72, O 2.73, O 2.82, O 2.91, O 3.02, O 3.02, Zr 3.02", "guest's_Bader_charge_e": 0.82, "cell's_moment_μB": 0, "film's_strain_energy_eV": 1.45, "atoms_within_3.6_Å_of_the_guest_xyz": "O -1.57 1.59 1.27; O -0.91 -2.35 -0.76; O 1.79 -0.16 1.98; O -0.28 2.41 -1.23; O -1.03 -0.98 2.33; O 2.33 1.57 -0.10; O -2.85 -0.60 -0.04; O -0.83 0.21 -2.89; O 1.67 -0.30 -2.51; Zr 0.23 -1.81 -2.41; Al -1.07 3.04 0.40; O 0.76 3.18 0.83; Zr -2.73 0.37 2.04; Al 3.01 -1.12 1.21; Al 1.50 3.02 -0.88; Al 0.70 1.13 -3.26; O 3.38 -0.98 -0.46; Zr 2.27 1.96 1.95"}, "highest_top": {"distance_from_the_lowest_site_Å": 7.1, "film's_bonds_changed_since_then": {"broken": {"Al–O": 1, "Zr–O": 3}, "made": {"Al–O": 4, "Zr–O": 5}}, "neighbours_Å": "O 2.40, O 2.41, O 2.49, O 2.49, O 2.73, Zr 2.98, O 3.05, O 3.16", "guest's_Bader_charge_e": 0.78, "cell's_moment_μB": 0, "film's_strain_energy_eV": 5.93, "atoms_within_3.6_Å_of_the_guest_xyz": "O -0.59 -0.56 -2.26; O -1.68 -1.73 0.15; O 0.94 0.82 2.16; O 2.12 1.03 -0.82; O -2.08 1.41 1.07; Al 2.49 0.79 1.14; Al 1.61 0.02 -2.40; Al -1.96 -1.50 -1.57; Zr -1.25 0.23 2.70; O 2.15 -1.47 -1.59; O -0.67 3.00 -0.72; Al -1.02 -2.96 1.13; O 3.18 -0.77 0.89; Al -1.01 3.08 1.11; O 0.45 -2.83 2.12; Zr 1.55 3.19 -0.64"}, "hops": [{"top_eV": 4.49, "neighbours_at_the_top_Å": "O 2.34, O 2.42, O 2.48, Zr 2.59, O 2.67, O 2.68, O 2.69, O 2.69, O 2.83, O 3.06", "next_site_eV": 3.59, "neighbours_there_Å": "O 2.49, O 2.54, O 2.54, Al 2.72, O 2.75, O 2.78, O 2.79, O 2.88, Zr 2.94, O 3.04", "guest_moves_Å": 5.2, "film's_largest_move_Å": 1.2, "lesser_sites_passed": 1}, {"top_eV": 4.96, "neighbours_at_the_top_Å": "O 2.34, O 2.39, O 2.41, O 2.44, O 2.55, Al 2.58, O 2.77, O 2.86, O 3.13", "next_site_eV": 4.6, "neighbours_there_Å": "O 2.29, O 2.40, O 2.47, O 2.49, O 2.54, Al 2.63, O 2.70, O 2.89, Zr 2.90", "guest_moves_Å": 3.0, "film's_largest_move_Å": 1.1, "lesser_sites_passed": 2}, {"top_eV": 5.07, "neighbours_at_the_top_Å": "O 2.40, O 2.44, O 2.47, O 2.52, O 2.57, O 2.65, Al 2.70, O 2.95, O 3.07, O 3.22", "next_site_eV": 4.89, "neighbours_there_Å": "O 2.46, O 2.46, O 2.53, O 2.62, O 2.67, O 2.69, O 2.87, O 3.02", "guest_moves_Å": 0.6, "film's_largest_move_Å": 0.9}, {"neighbours_at_the_top_Å": "O 2.40, O 2.41, O 2.49, O 2.49, O 2.73, Zr 2.98, O 3.05, O 3.16", "next_site_eV": 3.54, "neighbours_there_Å": "O 2.40, O 2.44, O 2.60, O 2.63, O 2.64, O 2.65, O 2.65, Al 2.70, Al 2.73, O 2.88, O 2.94, O 3.31", "guest_moves_Å": 3.2, "film's_largest_move_Å": 0.9}, {"top_eV": 4.61, "neighbours_at_the_top_Å": "O 2.41, O 2.44, O 2.58, O 2.58, Al 2.59, O 2.60, O 2.65, Al 2.70, Al 2.76, O 2.79, O 2.91, O 3.40, O 3.44", "next_site_eV": 2.22, "neighbours_there_Å": "O 2.49, O 2.52, O 2.60, O 2.77, O 2.85, O 2.88, O 2.92, O 3.16", "guest_moves_Å": 2.3, "film's_largest_move_Å": 2.6, "lesser_sites_passed": 1}, {"top_eV": 3.89, "neighbours_at_the_top_Å": "O 2.38, O 2.52, O 2.55, O 2.56, O 2.67, O 2.73, O 2.84, Zr 2.97, O 3.13", "next_site_eV": 1.56, "neighbours_there_Å": "O 2.52, O 2.56, O 2.67, O 2.68, O 2.70, O 2.78, O 2.79, O 2.88, O 3.27", "guest_moves_Å": 1.8, "film's_largest_move_Å": 1.7, "lesser_sites_passed": 2}], "film's_bonds_changed_at_the_end": {"broken": {"Al–O": 3, "Zr–O": 6}, "made": {"Al–O": 1, "Zr–O": 7}}, "lasting_change_in_the_film_eV": 0.92}}}, "run_times": ["further relaxations at one charge, in r²SCAN at the searches' cutoff, in our DFT code, 2 runs (111 atoms): 56 to 86 s each on one H100.", "a stretch of the search for hops, in r²SCAN at the searches' cutoff, in our DFT code, 4 runs (111 atoms): 342 to 856 s each on one H100.", "searches for saddles and their ends with a learned potential, and not DFT, 4 runs (111 atoms): 728 to 843 s each on one shared H100.", "saddles from proposed paths, in r²SCAN at the searches' cutoff, in our DFT code, 2 runs (111 atoms): 76 to 79 s each on one H100.", "single points in r²SCAN, with the search for lower states, in our DFT code, 8 runs (110 to 111 atoms): 171 to 549 s each on 8 vCPUs (AMD EPYC 9755).", "single points in r²SCAN, then r²SCAN+rVV10, then PBEsol, with the search for lower states, in our DFT code, 5 runs (111 atoms): 114 to 169 s each on 8 vCPUs (AMD EPYC 9755).", "single points in HSE06, then DD-PBE0, with the search for lower states, in our DFT code, 5 runs (111 atoms): 15 to 23 s each on one H100.", "relaxations of the film with the guest taken out, in r²SCAN at the searches' cutoff, in our DFT code, 2 runs (110 atoms): 409 to 505 s each on 4 vCPUs (AMD EPYC 9755).", "bands that could complete a lower chain, in r²SCAN at the searches' cutoff, in our DFT code (111 atoms): 58 s on one H100."]}